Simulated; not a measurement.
{"formula": "AgCuHgSiS4", "space_group": "I-4", "property": "surface energy and band edges", "of": {"face": "(0 0 1)", "terminations": ["Ag (out of AgCu), with 2 S at 1.36 Å beneath it as cut", "Cu (out of AgCu), with 2 S at 1.36 Å beneath it as cut"]}, "method": {"name": "r²SCAN on a slab, with HSE06 for the band edges that are marked so", "program": "dft", "known_error": "In our tests on ten faces, ionisation energies were on average 0.4 eV off in HSE06 and 0.8 in r²SCAN, and up to 1.1 and 1.7 too low (MgO), and seven faces' affinities 0.3 and 0.4 eV off on average, and up to 0.9 and 1.2; the surface energy is untested."}, "notes": ["The cut shares one plane's atoms unevenly between the two sides, and a face that ends in a whole plane can have very different values.", "The cut breaks 6.4 Ag–S (2.53 Å) and 6.4 Cu–S (2.29 Å) bonds per nm², for the two new faces together.", "The slab's two sides differ, so its energy and stress are their means, and any pair of numbers is in the order of the terminations.", "The slab is bare and stoichiometric. A learned potential (PET-OMat) chose its cut and starting positions, from which r²SCAN relaxed it, with its middle held. A reconstruction may have been missed.", "The values leave out spin–orbit coupling.", "The remaining notes are on the crystal's structure and ground state.", "r²SCAN puts Cu's and Ag's filled d levels too high, so such a compound's gap is typically 0.6 to 1.1 eV too narrow, and can close."], "caution": "Some of these results are doubtful; see the notes after them.", "values": {"mean_surface_energy_J_per_m2": 0.33, "ionisation_energy_eV": [4.91, 5.19], "electron_affinity_eV": [4.29, 4.58], "ionisation_energy_hse06_eV": [5.46, 5.76], "electron_affinity_hse06_eV": [4.0, 4.3], "mean_tensile_surface_stress_averaged_over_directions_N_per_m": 0.1, "outer_atoms_move_out_from_slab_middle_A": [{"Ag": -0.92}, {"Cu": -1.16}]}, "structure": {"cell": {"a": 5.574, "c": 10.657}, "sites": [["Ag", "2a", 0, 0, 0], ["Cu", "2b", 0, 0, 0.5], ["Hg", "2c", 0, 0.5, 0.25], ["Si", "2d", 0, 0.5, 0.75], ["S", "8g", 0.197, 0.2662, 0.6277]], "relaxed_in": "r²SCAN", "starting_structure": "a calculated one from the Open Quantum Materials Database", "slab": {"atoms": 32, "thickness_A": 21.3, "surface_cell": {"a": 5.57, "b": 5.57, "gamma": 90.0}}}, "ground_state": {"method": "r²SCAN", "program": "dft", "energy_above_hull_meV_per_atom": 7, "magnetic_order": "none"}, "notes_on_the_results": {"notes": ["Relaxing moves Cu atoms by up to 1.2 Å, so the values are of a face that has rearranged, and may no longer end as it was cut."]}, "run_times": {"this_property": ["The learned potential PET-OMat, first guess at the structure, which DFT may not use (8 atoms): 9 s on 4 vCPUs (AMD EPYC).", "The learned potential PET-OMat, screening and relaxations of candidate slabs, 3 runs (at most 128 atoms): from 60 s (1 face) to 5.8 min (14 faces) on 16 vCPUs (Intel Xeon), summing to 8.2 min.", "r²SCAN single point, 24 runs: from 15 s (16 atoms, 105 k-points) to 12 min (96 atoms, 35 k-points, cell with vacuum) on 16 vCPUs (AMD EPYC), summing to 45 min.", "r²SCAN single point, 4 runs: from 21 s (24 atoms, 9 k-points, cell with vacuum) to 50 s (16 atoms, 132 k-points) on 4 vCPUs (AMD EPYC), summing to 1.9 min.", "r²SCAN relaxation in a fixed cell, 8 runs (cell with vacuum): from 14 s (24 atoms, 16 k-points, 5 steps) to 3.9 min (96 atoms, 6 k-points, 10 steps) on 16 vCPUs (AMD EPYC), summing to 12 min.", "r²SCAN single point with band energies, 4 runs (cell with vacuum): from 57 s (32 atoms, 36 k-points, bands at 38 k-points) to 4.5 min (96 atoms, 12 k-points, bands at 17 k-points) on 16 vCPUs (AMD EPYC), summing to 9.8 min.", "r²SCAN single point with band energies, 2 runs (8 atoms, bands at 1 k-point): 7 s (5×5×5 k-mesh) and 8 s (128 k-points) on 4 vCPUs (AMD EPYC).", "HSE06 single point with band energies (8 atoms, 5×5×5 k-mesh, bands at 2 k-points): 35 s on 16 vCPUs (AMD EPYC).", "HSE06 single point, 3 runs (cell with vacuum): from 3.8 min (24 atoms, 9 k-points) to 24 min (48 atoms, 6 k-points) on 16 vCPUs (AMD EPYC), summing to 38 min.", "HSE06 single point (64 atoms, 6 k-points, cell with vacuum): 52 min on 32 vCPUs (AMD EPYC).", "Together these used 58 vCPU-hours.", "These runs were for 5 cuts of its faces together."]}}